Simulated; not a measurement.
{"formula": "SrPaF6", "space_group": "Fm-3m", "property": "magnetic ordering temperature, exchange couplings and magnons", "method": {"name": "r²SCAN fit to collinear orders' energies, with a classical Monte Carlo", "program": "The DFT code and UppASD 6.0.2", "known_error": "Our tests had too few crystals with such spins to give its error."}, "notes": ["These values belong to the calculated collinear order, which may well not be the real one, and another order would have others.", "The couplings are from the energies of collinear orders, with the relaxed crystal held. 10 runs were made, in cells of up to 32 atoms. The k-meshes have 12 to 36 points.", "The remaining notes are on the crystal's structure and ground state.", "Few compounds of Pa have been made, so a missing competing phase is likelier than usual.", "A partly filled 5f shell has several states in r²SCAN, and a calculation can end in one that is up to 0.1 eV per atom above the lowest, with another gap and another ranking of the magnetic orders.", "r²SCAN puts the filled 5f levels of protactinium too high and the empty ones too low, so the real gap may be much wider than r²SCAN's, as it was by 1.5 to 2 eV in our tests of three dioxides.", "With spin–orbit coupling a gap in r²SCAN is usually too narrow, so it needn't be nearer the real one than the gap without.", "r²SCAN can choose the wrong magnetic order, or give one to a crystal that really has none."], "caution": "Some of these results are doubtful; see the notes after them.", "structure": {"cell": {"a": 9.239}, "sites": [["Sr", "4a", 0, 0, 0], ["Pa", "4b", 0.5, 0.5, 0.5], ["F", "24e", 0.2616, 0, 0]], "relaxed_in": "r²SCAN", "starting_structure": "a calculated one from the Alexandria database"}, "values": {"curie_temperature_K": null}, "ground_state": {"method": "r²SCAN", "program": "dft", "energy_above_hull_meV_per_atom": 73, "magnetic_order": "ferromagnetic", "kind_of_order_is_decided_in_this_method": false}, "notes_on_the_results": {"notes": ["Because of the f moments of Pa, none of the figures below is given as a value.", "They are fitted to E = −Σ J e·e over pairs of unit vectors, so a positive J favours parallel spins. There are 2 couplings, out to 9.2 Å, which take in those of longer bonds. The fit misses the energies by 0.00 meV per spin, where those energies span 0.01 meV per spin. The spins are Pa 1.0 μB, by the orders' net moments. Spin–orbit coupling is left out, and the functional describes the f moments of Pa badly, so what follows may be far from the truth.", "No coupling reaches 0.01 meV, so its spins are as good as free, and there are no values.", "The remaining notes are on the crystal's structure and ground state.", "The ground state's moments on protactinium are the spins alone, without the orbital moments that spin–orbit coupling brings. The real moments on protactinium, and their order, may be quite different, or they may vanish.", "The magnetic order is undecided, since the lowest states are too close to rank with confidence."]}, "run_times": {"this_property": ["r²SCAN single point, 8 runs (spin-polarised): from 10 s (16 atoms, 36 k-points) to 49 s (32 atoms, 12 k-points) on 4 vCPUs, summing to 4.0 min.", "r²SCAN single point, 2 runs (32 atoms, 12 k-points, spin-polarised): 17 to 21 s each on 16 vCPUs (Intel Xeon).", "Together these used 26 vCPU-minutes."]}}